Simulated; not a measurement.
{"formula": "VSb3(PO4)6", "space_group": "P1", "property": "a calculation that gave no result", "of": {"calculation": "the phonons' Boltzmann equation", "settings": {"functional": "r2SCAN+U", "temperature": 300, "grain": 100}}, "method": {"name": "the phonons' Boltzmann equation, for the crystal as relaxed in r²SCAN+U (U = 1 eV on V)", "program": "dft"}, "notes": ["The remaining notes are on the crystal's structure and ground state.", "In our tests on oxides, the gap in r²SCAN with a U missed measured ones by 0.5 eV on average, and was about as often too wide as too narrow.", "r²SCAN+U can choose the wrong magnetic order, or give one to a crystal that really has none.", "With a U, an order of the d orbitals can distort a crystal far more than it really does."], "caution": "Some of these results are doubtful; see the notes after them.", "structure": {"cell": {"a": 8.294, "b": 8.297, "c": 8.869, "alpha": 117.85, "beta": 90.01, "gamma": 119.97}, "sites": [["V", "1a", 0, 0, 0], ["Sb", "1a", 0.207, 0.4169, 0.6265], ["Sb", "1a", 0.5064, 0.0146, 0.5234], ["Sb", "1a", 0.7136, 0.4292, 0.1452], ["P", "1a", 0.1026, 0.5003, 0.3243], ["P", "1a", 0.3151, 0.2146, 0.8228], ["P", "1a", 0.3944, 0.2181, 0.3231], ["P", "1a", 0.6065, 0.9228, 0.8233], ["P", "1a", 0.8215, 0.9262, 0.3225], ["P", "1a", 0.8972, 0.5049, 0.8224], ["O", "1a", 0.0174, 0.0939, 0.4777], ["O", "1a", 0.033, 0.4225, 0.7749], ["O", "1a", 0.0559, 0.3007, 0.1537], ["O", "1a", 0.0747, 0.4617, 0.4807], ["O", "1a", 0.1182, 0.1014, 0.8429], ["O", "1a", 0.2429, 0.0915, 0.15], ["O", "1a", 0.3156, 0.6946, 0.3733], ["O", "1a", 0.3365, 0.0354, 0.6746], ["O", "1a", 0.3484, 0.3841, 0.7747], ["O", "1a", 0.3763, 0.0557, 0.3737], ["O", "1a", 0.3811, 0.4014, 0.4774], ["O", "1a", 0.3889, 0.7389, 0.7761], ["O", "1a", 0.4806, 0.3534, 0.9989], ["O", "1a", 0.6022, 0.342, 0.3103], ["O", "1a", 0.6365, 0.9748, 0.6745], ["O", "1a", 0.6433, 0.1258, 0.9992], ["O", "1a", 0.6765, 0.9942, 0.3726], ["O", "1a", 0.6967, 0.3352, 0.6737], ["O", "1a", 0.7372, 0.7055, 0.3097], ["O", "1a", 0.7399, 0.859, 0.8425], ["O", "1a", 0.8481, 0.9055, 0.1501], ["O", "1a", 0.8699, 0.5141, 0.9981], ["O", "1a", 0.9664, 0.5717, 0.3103], ["O", "1a", 0.9825, 0.7221, 0.8435]], "relaxed_in": "r²SCAN+U (U = 1 eV on V)", "starting_structure": "a calculated one from the Alexandria database"}, "ground_state": {"method": "r²SCAN+U", "program": "dft", "energy_above_hull_meV_per_atom": 0, "magnetic_order": "ferromagnetic", "kind_of_order_is_decided_in_this_method": false}, "notes_on_the_results": {"notes": ["Those differ slightly, which adds to the error of any difference between the runs, and can by itself fail a check.", "The conductivity isn't settled, since the calculation didn't fit in the memory that a run is given here.", "The remaining notes are on the crystal's structure and ground state.", "The crystal's structure is within 0.1 Å of space group R3.", "The crystal's relaxation began in space group R3 with 34 atoms in the primitive cell, and didn't keep that symmetry.", "The magnetic order is undecided, since the lowest states are too close to rank with confidence. The spins lie 8.3 Å or more apart and hardly couple, so they would be paramagnetic at all but the lowest temperatures."]}, "run_times": {"this_calculation": ["Drawing of randomly displaced supercells: 16 s on 4 vCPUs (Intel Xeon).", "r²SCAN+U single point, 290 runs (spin-polarised): from 44 s (102 atoms, 4 k-points) to 23 min (170 atoms, 6 k-points) on 16 vCPUs, summing to 26 h.", "r²SCAN+U single point, with its SCF unconverged, 9 runs (spin-polarised): from 14 min (170 atoms, 2 k-points) to 68 min (170 atoms, 4 k-points) on 16 vCPUs, summing to 5.6 h.", "r²SCAN+U single point, 9 runs (spin-polarised): from 31 min (170 atoms, 2 k-points) to 2.2 h (170 atoms, 4 k-points) on 32 vCPUs (Intel Xeon), summing to 12 h.", "r²SCAN+U single point (102 atoms, 4 k-points, spin-polarised): 45 min on 16 vCPUs (Intel Xeon).", "PBEsol+U single point, 3 runs (34 atoms, spin-polarised): from 18 s (3×3×3 k-mesh) to 4.6 min (192 k-points) on 16 vCPUs, summing to 5.5 min.", "PBEsol+U search for the lowest filling of the orbitals (34 atoms, 8 k-points, spin-polarised, light settings): 2.7 min on 4 vCPUs (Intel Xeon).", "PBEsol+U relaxation, 3 runs (34 atoms, spin-polarised): from 32 s (48 k-points, 2 steps) to 2.3 min (108 k-points, 2 steps) on 16 vCPUs, summing to 4.5 min.", "PBEsol+U single point with band energies, 2 runs (34 atoms, 108 k-points, spin-polarised): 2.5 min (bands at 37 k-points) and 4.3 min (bands at 197 k-points) on 16 vCPUs (Intel Xeon).", "PBEsol+U DFPT permittivity and Born charges with their ground state (34 atoms, 60 k-points, 96-point k-mesh for the field's response in a reduced basis, spin-polarised): 22 min on 16 vCPUs (Intel Xeon).", "phono3py and FourPhonon, phonon Boltzmann transport with three-phonon scattering and randomly sampled four-phonon processes, after a fit of force constants to given forces, unfinished (34 atoms): 5.9 min on 32 vCPUs (AMD EPYC).", "Together these used 917 vCPU-hours."]}}